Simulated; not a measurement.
{"formula": "CsRb2TiCl6", "space_group": "Pmmn", "property": "relaxed structure and formation energy", "method": {"name": "r²SCAN+U+rVV10 (U = 1.4 eV on Ti)", "program": "dft", "known_error": "On oxides and halides with a U in our tests, it missed measured formation enthalpies by 0.03 eV per atom and volumes by 2% on average. Its competing phases and elements may have used any of our builds. Put on one zero, their energies agreed within 0.13 meV per atom in nine of ten, but about one magnetic run in fifty ended in another state."}, "notes": ["A learned potential took the relaxation's first steps, and DFT finished it. No distortion of lower symmetry was looked for, except any that an order of spins or orbitals brings, so the crystal may be unstable against one.", "The hull is built from a list of measured and predicted phases of these elements, in the same method. Most of those were relaxed by a learned potential and then loosely by DFT, which in a few left the potential's cell as it was.", "The energies of the metals with a U, and of O₂, F₂ and Cl₂, each have a shift that is fitted to measured formation enthalpies.", "A label such as Cl1 counts that element's sites, in the structure's order.", "The formation energy is relative to bcc Cs, bcc Rb, Ti's fitted energy and Cl₂'s fitted energy.", "Our list of phases has no other structure of this formula, so none was compared.", "In our tests on five chlorides and bromides, the gap in r²SCAN with a U was up to 1.5 eV too narrow.", "r²SCAN+U+rVV10 can choose the wrong magnetic order, or give one to a crystal that really has none.", "A U can give moments to a compound with one d electron that really has none, as it does the metal SrVO₃, and VO₂, whose ions really pair."], "caution": "Some of these results are doubtful; see the notes after them.", "structure": {"origin_choice": 2, "cell": {"a": 7.069, "b": 10.926, "c": 9.187}, "sites": [["Cs", "2a", 0.25, 0.25, 0.1663], ["Rb", "4e", 0.25, 0.0427, 0.6593], ["Ti", "2b", 0.25, 0.75, 0.3244], ["Cl", "4e", 0.25, 0.5254, 0.3193], ["Cl", "4f", 0.5032, 0.25, 0.8573], ["Cl", "4f", 0.5162, 0.25, 0.4789]], "relaxed_in": "r²SCAN+U+rVV10 (U = 1.4 eV on Ti)", "before_relaxation": {"source": "a calculated one from the Alexandria database", "space_group": "Pmmn", "origin_choice": 2, "cell": {"a": 7.3, "b": 11.22, "c": 9.197}, "sites": [["Cs", "2a", 0.25, 0.25, 0.171], ["Rb", "4e", 0.25, 0.0496, 0.6592], ["Ti", "2b", 0.25, 0.75, 0.3198], ["Cl", "4e", 0.25, 0.5312, 0.3152], ["Cl", "4f", 0.5081, 0.25, 0.8612], ["Cl", "4f", 0.5211, 0.25, 0.4835]]}}, "values": {"formation_energy_eV_per_atom": -2.127, "energy_above_hull_meV_per_atom": 45, "band_gap_eV": 1.71, "gap_is_direct": true, "least_direct_gap_eV": 1.71, "density_g_per_cm3": 2.64, "volume_Å3_per_atom": 35.48, "magnetic_order": "ferromagnetic", "kind_of_order_is_decided_in_this_method": false, "net_moment_μB_per_formula_unit": 1.0, "dimensions_of_bonding": 3, "is_polar": false, "nearest_neighbours_Å": {"Ti–Cl": 2.41, "Rb–Cl": 3.21, "Cs–Cl": 3.32}, "neighbours": {"Cs": "6 Cl (2 at 3.32, 2 at 3.36 and 2 at 3.43 Å)", "Rb": "9 Cl at 3.21 to 3.82 Å", "Ti": "6 Cl (2 at 2.41 and 4 at 2.45 Å) [TiCl₆ octahedron, angles 85 to 93°]", "Cl1": "1 Ti at 2.45 Å, 3 Rb (1 at 3.21 and 2 at 3.54 Å) and 1 Cs at 3.32 Å", "Cl2": "1 Ti at 2.41 Å, 1 Cs at 3.36 Å and 2 Rb at 3.41 Å", "Cl3": "1 Ti at 2.45 Å, 4 Rb (2 at 3.38 and 2 at 3.82 Å) and 1 Cs at 3.43 Å"}, "lowest_mixture_of_other_formulas": [{"formula": "Cs3Ti2Cl9", "space_group": "Cmc2_1", "share_of_atoms": 0.467, "formation_energy_eV_per_atom": -2.166, "structure_is_from": "the Materials Project"}, {"formula": "RbCl", "space_group": "Pm-3m", "share_of_atoms": 0.3, "formation_energy_eV_per_atom": -2.226, "structure_is_from": "the Materials Project"}, {"formula": "Rb3Ti2Cl9", "space_group": "Cmc2_1", "share_of_atoms": 0.233, "formation_energy_eV_per_atom": -2.116, "structure_is_by_analogy": true}], "energy_above_that_mixture_meV_per_atom": 45}, "notes_on_the_results": {"notes": ["The RbCl in the mixture lies 5 meV per atom below its usual form, which is in space group Fm-3m (COD 9009736).", "The magnetic order is undecided, since the lowest states are too close to rank with confidence. The spins lie 7.1 Å or more apart and hardly couple, so they would be paramagnetic at all but the lowest temperatures.", "The gap depends on the order: in r²SCAN+U+rVV10 and on the same k-points, another state, with opposed spins and no net moment, has a gap that is 0.09 eV wider.", "Occupations of the d shells' natural orbitals, out of 1 for each spin, with U = 1.4 eV on Ti: Ti, majority 0.99, 0.27, 0.24, 0.10 × 2 and minority 0.23, 0.22, 0.09 × 2, 0.07.", "The electrons with a U may settle in several states, and this is the lowest that a search found in this cell.", "The band gap is direct, at Γ. Both edges of the gap belong to the majority spin."]}, "run_times": {"relaxation_and_ground_state": ["The learned potential PET-MAD, first guess at the structure, which DFT may not use (20 atoms): 17 s on 4 vCPUs (Intel Xeon).", "r²SCAN+U+rVV10 single point, 7 runs (20 atoms): from 20 s (16 k-points, light settings) to 56 s (16 k-points, spin-polarised) on 4 vCPUs (Intel Xeon), summing to 4.6 min.", "r²SCAN+U+rVV10 single point, 4 runs (40 atoms, 8 k-points, spin-polarised, light settings): 15 to 25 s each on 16 vCPUs (Intel Xeon), summing to 83 s.", "r²SCAN+U+rVV10 search for the lowest filling of the orbitals, 2 runs (20 atoms, 4 k-points, spin-polarised, light settings): 43 s to 8.3 min each on 4 vCPUs (Intel Xeon).", "r²SCAN+U+rVV10 relaxation, 3 runs (20 atoms, spin-polarised): from 28 s (60 k-points, 2 steps) to 60 s (16 k-points, 6 steps) on 16 vCPUs (Intel Xeon), summing to 1.9 min.", "r²SCAN+U+rVV10 single point with band energies, 2 runs (20 atoms, 60 k-points, spin-polarised): 12 s (bands at 4 k-points) and 20 s (bands at 40 k-points) on 16 vCPUs (AMD EPYC).", "Together these used 2.0 vCPU-hours."]}}